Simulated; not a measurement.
{"formula": "Fe2CoPdN", "space_group": "P4/mmm", "property": "relaxed structure and formation energy", "method": {"name": "r²SCAN", "program": "dft", "known_error": "On magnetic metals in our tests, it missed measured formation enthalpies by 0.08 eV per atom and volumes by 2% on average. Its competing phases and elements may have used any of our builds. Put on one zero, their energies agreed within 0.13 meV per atom in nine of ten, but about one magnetic run in fifty ended in another state."}, "notes": ["A learned potential took the relaxation's first steps, and DFT finished it. No distortion of lower symmetry was looked for, except any that an order of spins or orbitals brings, so the crystal may be unstable against one.", "The hull is built from a list of measured and predicted phases of these elements, in the same method. Most of those were relaxed by a learned potential and then loosely by DFT, which in a few left the potential's cell as it was.", "In our tests the cohesive energies of 22 transition metals missed by 0.4 eV per atom on average, and a compound carries its elements' errors in proportion.", "The states at the Fermi level are averaged over about 0.1 eV.", "Our list of phases has no other structure of this formula, so none was compared.", "r²SCAN can give a metal moments that are too large, or that the real one lacks, and can choose the wrong order."], "structure": {"cell": {"a": 3.866, "c": 3.761}, "sites": [["Fe", "2e", 0, 0.5, 0.5], ["Co", "1a", 0, 0, 0], ["Pd", "1c", 0.5, 0.5, 0], ["N", "1b", 0, 0, 0.5]], "relaxed_in": "r²SCAN", "before_relaxation": {"source": "a calculated one from the Open Quantum Materials Database", "space_group": "P4/mmm", "cell": {"a": 3.857, "c": 3.782}, "sites": [["Fe", "2e", 0, 0.5, 0.5], ["Co", "1a", 0, 0, 0], ["Pd", "1c", 0.5, 0.5, 0], ["N", "1b", 0, 0, 0.5]]}}, "values": {"formation_energy_eV_per_atom": -0.141, "energy_above_hull_meV_per_atom": 31, "cohesive_energy_eV_per_atom": 4.73, "band_gap_eV": 0.0, "states_at_fermi_level_per_eV_per_atom": 0.53, "unenhanced_sommerfeld_coefficient_mJ_per_K2_per_mol_of_atoms": 1.25, "density_g_per_cm3": 8.59, "volume_Å3_per_atom": 11.25, "magnetic_order": "ferromagnetic", "kind_of_order_is_decided_in_this_method": true, "net_moment_μB_per_formula_unit": 7.78, "dimensions_of_bonding": 3, "is_polar": false, "nearest_neighbours_Å": {"Co–N": 1.88, "Fe–N": 1.93, "Fe–Pd": 2.7}, "neighbours": {"Fe": "2 N at 1.93 Å (180° apart), 4 Co at 2.70 Å, 4 Pd at 2.70 Å and 4 Fe at 2.73 Å", "Co": "2 N at 1.88 Å (180° apart), 8 Fe at 2.70 Å and 4 Pd at 2.73 Å", "Pd": "8 Fe at 2.70 Å and 4 Co at 2.73 Å [cuboctahedron]", "N": "2 Co at 1.88 Å and 4 Fe at 1.93 Å [NCo₂Fe₄ octahedron]"}, "shortest_distances_of_other_pairs_Å": {"Co–Co": 3.76, "Pd–Pd": 3.76}, "lowest_mixture_of_other_formulas": [{"formula": "FeCo", "space_group": "Pm-3m", "share_of_atoms": 0.4, "formation_energy_eV_per_atom": -0.219, "structure_is_from": "the Materials Project"}, {"formula": "FeN", "space_group": "F-43m", "share_of_atoms": 0.286, "formation_energy_eV_per_atom": -0.15, "structure_is_from": "the Materials Project"}, {"formula": "Fe2Pd7", "space_group": "Fmmm", "share_of_atoms": 0.257, "formation_energy_eV_per_atom": -0.157, "structure_is_by_analogy": true}, {"formula": "N2", "space_group": "Pa-3", "share_of_atoms": 0.057, "formation_energy_eV_per_atom": -0.016, "structure_is_from": "the Materials Project"}], "energy_above_that_mixture_meV_per_atom": 31}, "notes_on_the_results": {"notes": ["The formation energy is relative to ferromagnetic bcc Fe, ferromagnetic fcc Co (lower in r²SCAN than its usual form), fcc Pd (ferromagnetic in r²SCAN, unlike the real metal; the moments lower that metal by about 10 meV per Pd atom) and N₂ molecules."]}, "run_times": {"relaxation_and_ground_state": ["The learned potential PET-OMat, first guess at the structure, which DFT may not use (5 atoms): 8 s on 4 vCPUs (AMD EPYC).", "r²SCAN single point, 12 runs: from 6 s (5 atoms, 768 k-points, light settings) to 40 s (10 atoms, 384 k-points, spin-polarised, light settings) on 4 vCPUs (AMD EPYC), summing to 3.2 min.", "r²SCAN single point, 4 runs (spin-polarised): from 12 s (10 atoms, 384 k-points, light settings) to 46 s (20 atoms, 405 k-points) on 16 vCPUs (AMD EPYC), summing to 1.7 min.", "r²SCAN relaxation (5 atoms, 686 k-points, spin-polarised, 6 steps): 17 s on 4 vCPUs (AMD EPYC).", "r²SCAN relaxation, 3 runs (spin-polarised): from 19 s (10 atoms, 320 k-points, 6 steps) to 44 s (20 atoms, 196 k-points, 8 steps) on 16 vCPUs (AMD EPYC), summing to 86 s.", "r²SCAN single point with band energies (5 atoms, 1,458 k-points, bands at 322 k-points, spin-polarised): 13 s on 16 vCPUs (AMD EPYC).", "Together these used 68 vCPU-minutes."]}}